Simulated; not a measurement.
{"formula": "CsPbPS4", "space_group": "Pnma", "property": "electric field gradients and quadrupole couplings", "method": {"name": "r²SCAN+rVV10", "program": "dft", "known_error": "In our tests on 74 crystals, 83 quadrupole couplings of various elements lay typically 10% from the measured ones, and within 25% four times in five, though small ones can be far off."}, "notes": ["The gradients are for atoms at rest. Vzz is the tensor's principal value of largest size. A coupling is the size of eQVzz/h, for the isotope's tabulated quadrupole moment Q (Stone, IAEA, INDC(NDS)-0833, 2021). A site's number counts its element's sites in the structure's order.", "Spin–orbit coupling is left out, which can move the gradients at and beside Pb. In our tests it moved some heavy elements' by next to nothing, and Bi's in Bi₂Se₃ by over half.", "We haven't compared a gradient at Pb with measurement, so the known error doesn't cover it.", "The remaining notes are on the crystal's structure and ground state.", "The gap in r²SCAN+rVV10 is typically 20 to 30% too narrow, by our tests.", "With spin–orbit coupling a gap in r²SCAN+rVV10 is usually too narrow, so it needn't be nearer the real one than the gap without."], "caution": "Some of these results are doubtful; see the notes after them.", "structure": {"cell": {"a": 17.941, "b": 6.77, "c": 6.357}, "sites": [["Cs", "4c", 0.2066, 0.25, 0.0453], ["Pb", "4c", 0.484, 0.25, 0.7907], ["P", "4c", 0.4057, 0.25, 0.2815], ["S", "4c", 0.0181, 0.25, 0.1544], ["S", "4c", 0.3439, 0.25, 0.5492], ["S", "8d", 0.1169, 0.5055, 0.6028]], "relaxed_in": "r²SCAN+rVV10", "starting_structure": "a measured one from the Crystallography Open Database"}, "values": {"sites": {"Cs": {"Vzz_1e21_V_per_m2": 7.36, "asymmetry": 0.55, "isotope": "133Cs", "quadrupole_coupling_size_MHz": 0.611, "highest_NQR_line_MHz": 0.127}, "Pb": {"Vzz_1e21_V_per_m2": 15.8, "asymmetry": 0.39}, "P": {"Vzz_1e21_V_per_m2": 0.66, "asymmetry": 0.91}, "S1": {"Vzz_1e21_V_per_m2": 16.2, "asymmetry": 0.3, "Vzz_axis": "towards a neighbouring P", "isotope": "33S", "quadrupole_coupling_size_MHz": 27.2, "highest_NQR_line_MHz": 13.8}, "S2": {"Vzz_1e21_V_per_m2": 17.7, "asymmetry": 0.34, "Vzz_axis": "towards a neighbouring P", "isotope": "33S", "quadrupole_coupling_size_MHz": 29.8, "highest_NQR_line_MHz": 15.2}, "S3": {"Vzz_1e21_V_per_m2": 16.8, "asymmetry": 0.06, "Vzz_axis": "towards a neighbouring P", "isotope": "33S", "quadrupole_coupling_size_MHz": 28.2, "highest_NQR_line_MHz": 14.1}}}, "ground_state": {"method": "r²SCAN+rVV10", "program": "dft", "energy_above_hull_meV_per_atom": 0, "magnetic_order": "none"}, "notes_on_the_results": {"notes": ["By Löwdin's projections, S1's p orbital along the axis of Vzz holds 1.21 electrons, and the two across it 1.70 each on average; S2's p orbital along the axis of Vzz holds 1.19 electrons, and the two across it 1.69 each on average; S3's p orbital along the axis of Vzz holds 1.20 electrons, and the two across it 1.68 each on average. These counts move charge from anions to cations, so they compare only between sites with like neighbours, and to about 0.03 electron. In our tests such counts followed large changes of a gradient, but not always those of about 10%.", "Where the asymmetry is near 1, Vzz's sign and axis say little."]}, "run_times": {"this_property": ["r²SCAN+rVV10 single point with electric field gradients (28 atoms, 60 k-points): 19 s on 16 vCPUs (AMD EPYC).", "r²SCAN+rVV10 single point (28 atoms, 60 k-points): 38 s on 16 vCPUs (AMD EPYC).", "Together these used 15 vCPU-minutes."]}}